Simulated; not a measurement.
{"formula": "BiSeBr", "space_group": "Pnma", "property": "phonon spectrum", "method": {"name": "harmonic phonons by finite displacements in r²SCAN+rVV10", "program": "The DFT code for the forces and phonopy 4.13 for the interpolation, with our own scripts for the force constants and sums", "known_error": "In our tests of r²SCAN on insulators without moments, the highest optical frequency at Γ, without any longitudinal shift, was typically 1.3% from the measured one (91 crystals) and the entropy at 298 K 1.2% (62), with nine in ten within about 6 and 4%, but one soft polar mode was 30% too low."}, "notes": ["The force constants are from frozen waves at 9 distinct wavevectors, on a superlattice that is at least 16 Å across.", "The LO–TO splitting is from Born charges and ε∞ found by perturbation theory with r²SCAN.", "The optical frequencies at Γ are without the shift of the longitudinal modes.", "The sums over the modes are given whether or not the crystal survives to each temperature, and leave out anharmonicity and thermal expansion.", "An instability between the calculated wavevectors could be missed, as could a weak one to a uniform strain.", "The Debye temperature is that of a Debye spectrum with the same mean frequency, and can lie far from the usual one, which rests on the sound waves.", "A negative frequency is an imaginary one.", "Wavevectors q are in the reciprocal axes of the conventional cell.", "The vibrations are calculated without spin–orbit coupling, which can shift them with such heavy atoms.", "The remaining notes are on the crystal's structure and ground state.", "Without spin–orbit coupling, the gap in r²SCAN+rVV10 of a compound of Pb, Bi or Po can be far wider than the real one, as it is in PbTe and Bi₂Te₃.", "With spin–orbit coupling a gap in r²SCAN+rVV10 is usually too narrow, so it needn't be nearer the real one than the gap without."], "caution": "Some of these results are doubtful; see the notes after them.", "values": {"has_imaginary_modes": false, "highest_frequency_cm-1": 196, "optical_frequencies_at_gamma_cm-1": [23, 42, 43, 43, 45, 46, 47, 54, 68, 69, 69, 76, 77, 81, 81, 85, 91, 99, 112, 114, 136, 140, 143, 148, 149, 167, 174, 175, 175, 188, 191, 191, 191], "highest_longitudinal_frequency_at_gamma_cm-1": 196, "frequencies_at_zone_boundary_cm-1": {"q = (1/2, 0, 1/2)": [16, 16, 17, 17, 44, 44, 45, 45, 46, 46, 63, 63, 71, 71, 75, 75, 82, 82, 91, 91, 108, 108, 123, 123, 142, 142, 148, 148, 170, 170, 175, 175, 190, 190, 194, 194], "q = (1/2, 0, 0)": [16, 16, 27, 27, 34, 34, 45, 45, 50, 50, 62, 62, 69, 69, 78, 78, 83, 83, 84, 84, 113, 113, 124, 124, 142, 142, 148, 148, 170, 170, 177, 177, 188, 188, 195, 195], "q = (0, 0, 1/2)": [18, 18, 21, 21, 32, 32, 45, 45, 52, 52, 62, 62, 70, 70, 76, 76, 82, 82, 84, 84, 114, 114, 133, 133, 142, 142, 148, 148, 170, 170, 181, 181, 189, 189, 193, 193], "q = (0, 1/2, 0)": [38, 38, 41, 41, 52, 52, 52, 52, 66, 66, 67, 67, 70, 70, 79, 79, 92, 92, 96, 96, 104, 104, 111, 111, 152, 152, 154, 154, 156, 156, 163, 163, 188, 188, 188, 188], "q = (0, 1/2, 1/2)": [39, 39, 39, 39, 52, 52, 52, 52, 64, 64, 70, 70, 75, 75, 78, 78, 92, 92, 93, 93, 103, 103, 111, 111, 153, 153, 155, 155, 157, 157, 158, 158, 187, 187, 190, 190], "q = (1/2, 1/2, 0)": [39, 39, 39, 39, 53, 53, 53, 53, 65, 65, 65, 65, 76, 76, 76, 76, 92, 92, 92, 92, 107, 107, 107, 107, 154, 154, 154, 154, 157, 157, 157, 157, 188, 188, 188, 188], "q = (1/2, 1/2, 1/2)": [39, 39, 39, 39, 53, 53, 53, 53, 66, 66, 66, 66, 75, 75, 75, 75, 93, 93, 93, 93, 108, 108, 108, 108, 154, 154, 154, 154, 158, 158, 158, 158, 188, 188, 188, 188]}, "dispersion_cm-1": {"(ζ, 0, 0)": {"ζ = 0": [0, 0, 0, 23, 43, 43, 44, 45, 46, 47, 54, 68, 69, 69, 76, 81, 81, 85, 86, 91, 99, 114, 124, 136, 140, 143, 148, 149, 167, 174, 175, 179, 187, 191, 191, 196], "ζ = 1/4*": [-3, 14, 21, 23, 39, 39, 44, 46, 46, 51, 56, 67, 69, 69, 76, 80, 81, 84, 86, 86, 106, 115, 122, 132, 140, 143, 148, 149, 168, 173, 175, 178, 188, 190, 193, 195], "ζ = 1/2": [16, 16, 27, 27, 34, 34, 45, 45, 50, 50, 62, 62, 69, 69, 78, 78, 83, 83, 84, 84, 113, 113, 124, 124, 142, 142, 148, 148, 170, 170, 177, 177, 188, 188, 195, 195]}, "(0, ζ, 0)": {"ζ = 0": [0, 0, 0, 23, 42, 43, 43, 45, 46, 47, 68, 69, 69, 76, 77, 81, 81, 85, 91, 99, 112, 114, 118, 136, 140, 148, 149, 167, 173, 174, 175, 175, 187, 191, 191, 191], "ζ = 1/4*": [23, 31, 41, 41, 42, 45, 51, 54, 65, 68, 69, 73, 75, 76, 80, 81, 82, 84, 95, 96, 100, 104, 107, 119, 153, 154, 155, 156, 160, 161, 165, 171, 188, 189, 189, 190], "ζ = 1/2": [38, 38, 41, 41, 52, 52, 52, 52, 66, 66, 67, 67, 70, 70, 79, 79, 92, 92, 96, 96, 104, 104, 111, 111, 152, 152, 154, 154, 156, 156, 163, 163, 188, 188, 188, 188]}, "(0, 0, ζ)": {"ζ = 0": [0, 0, 0, 23, 42, 43, 43, 46, 47, 52, 54, 68, 69, 69, 77, 77, 81, 81, 85, 91, 112, 114, 131, 136, 140, 143, 148, 149, 167, 175, 175, 184, 187, 191, 191, 196], "ζ = 1/4*": [7, 11, 13, 23, 38, 38, 44, 46, 49, 53, 58, 66, 69, 70, 76, 77, 82, 82, 84, 89, 113, 114, 131, 135, 141, 142, 148, 149, 168, 172, 178, 183, 188, 190, 192, 195], "ζ = 1/2": [18, 18, 21, 21, 32, 32, 45, 45, 52, 52, 62, 62, 70, 70, 76, 76, 82, 82, 84, 84, 114, 114, 133, 133, 142, 142, 148, 148, 170, 170, 181, 181, 189, 189, 193, 193]}}, "density_of_states": {"bin_width_cm-1": 10, "percent_of_modes": [0, 1, 2, 6, 9, 5, 8, 10, 8, 6, 6, 3, 1, 0, 3, 12, 6, 2, 8, 3]}, "mean_frequency_cm-1": 103, "mean_frequency_by_element_cm-1": {"Bi": 77, "Se": 147, "Br": 85}, "debye_temperature_of_the_mean_frequency_K": 197, "widest_gap_cm-1": 0, "zero_point_energy_meV_per_atom": 19.1, "vibrational_free_energy_meV_per_atom": {"50 K": 17, "100 K": 9, "200 K": -22, "298 K": -65, "600 K": -241, "1000 K": -534}, "vibrational_entropy_J_per_K_mol_atoms": {"50 K": 9.7, "100 K": 21.6, "200 K": 37.0, "298 K": 46.6, "600 K": 63.8, "1000 K": 76.5}, "isochoric_heat_capacity_J_per_K_mol_atoms": {"50 K": 13.4, "100 K": 20.4, "200 K": 23.6, "298 K": 24.3, "600 K": 24.8, "1000 K": 24.9}, "isochoric_specific_heat_at_298_K_J_per_g_K": 0.198, "mean_on_site_force_constant_N_per_m": {"Bi": 101, "Se": 111, "Br": 37}, "rms_displacement_along_one_axis_at_298_K_Å": null, "rms_displacement_along_one_axis_at_0_K_Å": null, "rms_displacement_by_axis_at_298_K_Å": null}, "measured": ["Measured on BiSeBr (Pnma): highest zone-centre phonon 180 cm⁻¹ (film, Raman)."], "structure": {"cell": {"a": 8.295, "b": 4.114, "c": 10.473}, "sites": [["Bi", "4c", 0.1305, 0.25, 0.1336], ["Se", "4c", 0.3191, 0.25, 0.4513], ["Br", "4c", 0.0204, 0.25, 0.6863]], "relaxed_in": "r²SCAN+rVV10", "starting_structure": "a calculated one from the Materials Project"}, "ground_state": {"method": "r²SCAN+rVV10", "program": "dft", "energy_above_hull_meV_per_atom": 0, "magnetic_order": "none"}, "notes_on_the_results": {"notes": ["No mode is imaginary at the wavevectors that were calculated. Between them the interpolation dips to 5i cm⁻¹ in a few modes, which is probably its own error. Calculated directly at q = (1/5, 0, 0), where it gave 5i, the lowest mode is 7 cm⁻¹.", "The zone's boundary is listed only where a wave doubles the cell. The softest mode there has 62% of its kinetic energy on Bi, 22% on Se and 16% on Br.", "The spectrum has no gap wider than 6 cm⁻¹.", "The displacements are unsettled and may be far off, and the sums at 50 to 200 K are less sure than the rest, since they rest on the longest waves, which the interpolation makes too soft.", "The dispersion's lines are in the reciprocal axes of the conventional cell, and run from Γ up to the wave that doubles the primitive cell. A point with * is interpolated, which is least sure for the lowest branches, and can make a real mode imaginary. At ζ = 0 the longitudinal modes have their shift for that direction. Here the interpolation may well make the lowest modes too soft."]}, "run_times": {"this_property": ["r²SCAN+rVV10 single point, 2 runs (12 atoms): 16 s (120 k-points) and 20 s (64 k-points) on 4 vCPUs (AMD EPYC).", "r²SCAN+rVV10 single point, 74 runs: from 9 s (12 atoms, 64 k-points) to 3.4 min (60 atoms, 24 k-points) on 16 vCPUs, summing to 59 min.", "r²SCAN DFPT permittivity and Born charges with their ground state (12 atoms, 40 k-points, further k-points of its own for the field's response): 27 s on 16 vCPUs (AMD EPYC).", "phonopy, phonon spectrum and thermal properties from given force constants (12 atoms): 4 s on 4 vCPUs (Intel Xeon).", "phonopy, phonon density of states from given force constants (12 atoms): 2 s on 4 vCPUs (Intel Xeon).", "phonopy, phonon dispersion from given force constants (12 atoms): 2 s on 4 vCPUs (Intel Xeon).", "Together these used 16 vCPU-hours."]}}